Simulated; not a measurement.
{"formula": "AlPO4", "space_group": "C222_1", "property": "refractive index and optical absorption", "method": {"name": "r²SCAN by independent particles, moved to HSE06's gap, without excitons, local fields, phonons or spin–orbit coupling", "program": "dft", "known_error": "In our tests on 54 crystals with direct gaps over 1.2 eV, it missed the refractive index measured below the gap by 3% on average, while Abbe numbers were about a quarter too high, and absorption near the edge was often only half the measured."}, "notes": ["The onsets share the error of HSE06's gap. In our tests on 19 crystals other than halides to which it gave over 6 eV, HSE06 missed the measured gap, mostly an edge of absorption, by 0.65 eV on average, and was usually too narrow.", "The remaining notes are on the crystal's structure and ground state.", "The gap in r²SCAN is typically 20 to 30% too narrow, by our tests."], "caution": "The crystal's structure or ground state is in some doubt; see the notes after the results.", "values": {"refractive_index_at_long_wavelengths": 1.46, "electronic_permittivity": 2.13, "refractive_index_at_589_nm": 1.47, "birefringence_at_long_wavelengths": 0.006, "birefringence_at_589_nm": 0.006, "abbe_number": 90, "onset_of_direct_absorption_at_1_per_μm_eV": 9.03, "onset_above_band_gap_eV": 1.57, "onset_of_direct_absorption_at_10_per_μm_eV": 9.56, "direct_absorption_at_589_nm_per_μm": 0, "efficiency_of_an_ideal_solar_cell_0.5_μm_thick_by_direct_absorption_percent": 0.0}, "measured": ["Measured on AlPO4 (P3221): electronic permittivity 2.35 (along c, optical value quoted from Weber's handbook).", "Measured on AlPO4 (P3221): electronic permittivity 2.32 (in the basal plane, optical value quoted from Weber's handbook).", "Measured on AlPO4 (berlinite): refractive index 1.529 (at 589 nm, single tabulated index).", "Measured on AlPO4 (berlinite, P3121): refractive index 1.524 (mean of ordinary and extraordinary indices, wavelength not clearly stated)."], "structure": {"cell": {"a": 7.096, "b": 7.111, "c": 6.996}, "sites": [["Al", "4a", 0.1974, 0, 0], ["P", "4b", 0, 0.3043, 0.25], ["O", "8c", 0.0541, 0.1828, 0.0784], ["O", "8c", 0.1662, 0.4286, 0.3067]], "relaxed_in": "r²SCAN", "starting_structure": "a calculated one from the Materials Project"}, "ground_state": {"method": "r²SCAN", "program": "dft", "energy_above_hull_meV_per_atom": 8, "magnetic_order": "none"}, "notes_on_the_results": {"notes": ["Every transition is moved up by 1.16 eV, which makes the least direct gap 7.46 eV, as in HSE06. That is also its band gap.", "The transition across r²SCAN's least direct gap, at Γ, is forbidden or nearly so: its Kane energy 2|p|²/m is under 0.01 eV. The first transition at that point whose mean Kane energy is 1 eV or more lies 1.84 eV higher.", "Direct absorption that is under 1 per μm, but can still matter in a thick piece, begins at the least direct gap of 7.46 eV.", "Some polarisation reaches 1 per μm at 8.93 eV, and at 9.10 eV all of them do, a spread of 0.17 eV. By axis, it is first reached at 9.08 eV along a, 9.10 eV along b and 8.93 eV along c.", "Up to 14 eV, the mean ε₂, smoothed, has a peak of 2.9 at 12.3 eV.", "The remaining notes are on the crystal's structure and ground state.", "The crystal lies 8 meV per atom above another structure of this formula, a measured one (COD 9010367) in space group P3_121."]}, "run_times": {"this_property": ["HSE06 single point (12 atoms, 32 k-points): 10 s on 16 vCPUs (AMD EPYC).", "r²SCAN single point with independent-particle optics, 2 runs (12 atoms, 96 k-points): 12 s (1 k-point for the optics, 26 empty bands) and 2.4 min (41 empty bands) on 4 vCPUs (AMD EPYC).", "Together these used 13 vCPU-minutes."]}}